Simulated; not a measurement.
{"formula": "ZrW2O8", "space_group": "P2_13", "property": "dielectric response", "method": {"name": "r²SCAN perturbation theory, at 0 K", "program": "dft", "known_error": "In our tests against measurements, in r²SCAN, electronic permittivities under 5, in transition metals' compounds, were typically 10% off (4 crystals), and static ones under 20 were 4% off (85, mostly measured at room temperature)."}, "notes": ["The indices and the reflectance, at normal incidence, hold well below the gap and above the vibrations, and the polarisability is by Clausius and Mossotti's relation.", "Tensors have x along a and y in the plane of a and b, and a Born tensor is that of the atom at its site's listed position, with a row for each direction of the field. An element's sites are numbered in the structure's order.", "The listed frequencies are harmonic, at Γ and transverse, with each degenerate set given once. Stability away from Γ wasn't calculated.", "The static permittivity is for a cell that keeps its shape, so it leaves out any part from a piezoelectric strain.", "The values leave out spin–orbit coupling.", "The remaining notes are on the crystal's structure and ground state.", "In a wide-gap oxide of Ti, V, Nb, Ta, Mo or W, the gap in r²SCAN is typically 0 to 15% below the measured edge of absorption, by our tests."], "caution": "The crystal's structure or ground state is in some doubt; see the notes after the results.", "structure": {"cell": {"a": 9.209}, "sites": [["Zr", "4a", 0.2516, 0.2516, 0.2516], ["W", "4a", 0.5913, 0.5913, 0.5913], ["W", "4a", 0.8497, 0.8497, 0.8497], ["O", "4a", 0.484, 0.484, 0.484], ["O", "4a", 0.7409, 0.7409, 0.7409], ["O", "12b", 0.036, 0.8064, 0.8166], ["O", "12b", 0.0441, 0.3035, 0.188]], "relaxed_in": "r²SCAN", "starting_structure": "a measured one from the Crystallography Open Database"}, "values": {"static_permittivity": 11.5, "electronic_permittivity": 3.38, "ionic_permittivity": 8.08, "refractive_index": 1.84, "principal_refractive_indices": [1.84, 1.84, 1.84], "birefringence": 0.0, "reflectance_below_the_gap": 0.087, "electronic_polarisability_Å3_per_formula_unit": 20.6, "static_permittivity_tensor": [[11.5, 0, 0], [0, 11.5, 0], [0, 0, 11.5]], "electronic_permittivity_tensor": [[3.38, 0, 0], [0, 3.38, 0], [0, 0, 3.38]], "born_charges_e": [{"site": "Zr", "mean": 7.2, "tensor": [[7.2, -0.05, -0.44], [-0.44, 7.2, -0.05], [-0.05, -0.44, 7.2]]}, {"site": "W1", "mean": 5.17, "tensor": [[5.17, -0.18, -0.1], [-0.1, 5.17, -0.18], [-0.18, -0.1, 5.17]]}, {"site": "W2", "mean": 4.53, "tensor": [[4.53, -0.34, -0.47], [-0.47, 4.53, -0.34], [-0.34, -0.47, 4.53]]}, {"site": "O1", "mean": -1.22, "tensor": [[-1.22, -0.51, -0.49], [-0.49, -1.22, -0.51], [-0.51, -0.49, -1.22]]}, {"site": "O2", "mean": -1.56, "tensor": [[-1.56, -0.99, -0.97], [-0.97, -1.56, -0.99], [-0.99, -0.97, -1.56]]}, {"site": "O3", "mean": -2.24, "tensor": [[-4.75, 0.99, 0.98], [1.0, -0.99, -0.16], [0.93, -0.15, -0.98]]}, {"site": "O4", "mean": -2.46, "tensor": [[-4.11, 1.47, -1.48], [1.51, -1.65, 0.94], [-1.49, 0.95, -1.63]]}], "infrared_active_frequencies_cm-1": [39, 62, 68, 74, 92, 101, 130, 162, 174, 180, 191, 229, 239, 260, 290, 299, 300, 305, 318, 333, 339, 359, 383, 391, 733, 754, 795, 870, 908, 1002, 1017, 1036], "permittivity_that_each_adds": [1.12, 0.04, 0.01, 0.33, 0.29, 0.17, 0.01, 0.03, 0.08, 0.28, 1.26, 0.0, 0.75, 0.91, 0.26, 0.03, 0.05, 0.04, 0.14, 0.06, 0.0, 0.39, 0.02, 0.12, 0.85, 0.37, 0.3, 0.07, 0.08, 0.01, 0.0, 0.0], "other_optical_frequencies_cm-1": [41, 54, 73, 96, 129, 144, 170, 208, 237, 243, 286, 289, 309, 332, 352, 385, 738, 794, 863, 938, 1034, 1036], "highest_polar_longitudinal_frequency_cm-1": 1036}, "measured": ["The measured highest Raman-active phonon that isn't an LO mode is 1030 cm⁻¹, at 298 K, by Raman scattering (Weck et al., 2017).", "A measured frequency includes anharmonicity, which a harmonic one leaves out, and a mode that the measurement doesn't see can lie higher."], "ground_state": {"method": "r²SCAN", "program": "dft", "energy_above_hull_meV_per_atom": 47, "magnetic_order": "none"}, "notes_on_the_results": {"notes": ["Of the 8.08 that the ions add to the mean permittivity, 1.26 comes from the vibration at 191 cm⁻¹ (kinetic energy 54% O, 29% Zr and 17% W), 1.12 from that at 39 cm⁻¹ (56% W, 28% O and 16% Zr) and 0.91 from that at 260 cm⁻¹ (50% O and 45% Zr). The polar vibrations' mean frequency, weighted by what each adds and taken over inverse squares, is 92 cm⁻¹.", "The lowest optical vibration's kinetic energy is 56% W, 28% O and 16% Zr, and the highest one's 97% O.", "The remaining notes are on the crystal's structure and ground state.", "Another structure of this formula, one built by analogy with a form of ZrMo₂O₈, in space group C2/m, lies 5 meV per atom below the crystal."]}, "run_times": {"this_property": ["r²SCAN DFPT Γ-point phonons, permittivity and Born charges with their ground state (44 atoms, 3×3×3 k-mesh): 56 min on 16 vCPUs (Intel Xeon)."]}}